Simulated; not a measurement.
{"material": "amorphous SiO₂/largely crystalline HfO₂ with an oxide layer of 50% Po and 50% Th", "family": "dipole layers between amorphous silica and largely crystalline hafnia", "design": {"dopant": "Th", "codopant": "Po", "share": 50}, "added_cations_1e14_per_cm2": {"Po": 3.63, "Th": 3.63}, "method": "Learned potentials made this structure. NEP89 quenched the two films, and PET-MAD relaxed them, and then, with every mass set to 25 u, melted the middle of the stack at 5000 K, held it at 3200 K for 4.5 ps, cooled it to 1400 K in 9 ps and then to 100 K, and relaxed it. r²SCAN at 500 eV (PAW, Γ point, dipole correction) then relaxed it for up to 12 steps, towards 0.12 eV/Å. Atoms tagged 0 stayed where the potentials put them, and those tagged 2 moved as one body. The undoped stacks' and crystalline oxides' values were calculated beforehand in the DFT code, with the same PAW files. A threshold shift is the vacuum step of a blank, which is the same stack with a layer of HfO₂, less this stack's.", "check_against_measurements": "This method missed its check: for six elements, differences between mean shifts were 0.32 V off, where 0.25 was allowed and predicting no change gives 0.44. That supports a large change's direction, and not its size. The other quantities are unchecked. No measured shift was compared for Po. No measured shift was compared for Th.", "limits": "There is no silicon channel, gate metal or fixed charge, and the layer was put at the interface by hand. The potentials have no explicit long-range electrostatics. PET-MAD's energies favour large dipoles more than r²SCAN's do, so it probably exaggerates differences between layers. The slab's free faces can set its gap. The melt's height is fixed by an assumed volume for each oxide, which the added thickness mostly repeats.", "note": "This is one small glass. Its step scatters from glass to glass by 0.6 to 1.2 V, depending on the layer, so only the mean of many is a prediction. A state's shares are as the DFT code divides it among the atoms, and another division would give other shares.", "zero_of_the_shifts": "The blank only adds HfO₂ to HfO₂, which should shift nothing, yet its vacuum step lies 0.26 ± 0.05 V from that of the stack with no layer, for an unknown cause. So the zero of these shifts is unsure by about that much, and those from the blank were mostly more negative than the measured ones.", "threshold_shift_of_all_cells_V": {"mean": -0.834, "standard_error": 0.07, "cells": 127, "mean_from_the_stack_with_no_layer": -0.569}, "r2SCAN": {"vacuum_step_hafnia_less_silica_eV": -1.623, "slab_gap_eV": 3.517, "highest_filled_state_shares": {"O": 0.9, "Si": 0.02, "Hf": 0.01, "Po": 0.07, "Th": 0.01}, "lowest_empty_state_shares": {"O": 0.46, "Si": 0.01, "Hf": 0.04, "Po": 0.47, "Th": 0.03}, "threshold_shift_V": 0.333, "largest_force_left_eV_per_angstrom": 0.025, "dopants": {"Po": {"effective_coordination_number": 3.46, "oxygen_bond_angstrom": 2.065, "share_of_its_oxygens_on_Si": 0.31, "share_of_its_oxygens_on_Hf": 0.56}, "Th": {"effective_coordination_number": 6.25, "oxygen_bond_angstrom": 2.358, "share_of_its_oxygens_on_Si": 0.25, "share_of_its_oxygens_on_Hf": 0.67}}, "Si_O_Si_bridges": 43, "oxygens_on_one_Si": 10, "O_O_bonds": 0}, "structure_from_the_learned_potentials": {"cell_angstrom": [10.5, 10.5, 30.0], "elements": "O Si O Si O O O Si Si Si Si O O O O O O O Si O O O O O O O O Si Si O O O Si Si Si Si O O O O O Si O Si Si O O Si O O O Si Si Si O O Si O O O O O O O O O O Si Si O O Si O O O Hf Hf O O O O Hf Hf O O Hf O O O Hf Hf O Hf O O O O O O Hf Hf Hf O Hf Hf O O O O O O O O O Hf Hf Hf O O O O Hf Hf O O O Hf O O Hf O Hf Hf O Hf O O O O Hf O O O O O Po O O Th O O O O Th O Th O O Po O O Po Po O Th O O O", "tags": "000111001000100001110011001000101100001100001110000111111100111110111110122111221122221221111121112222111211111111122221222222111121212122122222111111111111111111111111", "positions_angstrom": [[5.39, 8.342, 5.976], [2.246, 3.444, 6.06], [2.34, 6.485, 8.044], [3.56, 9.065, 10.982], [6.593, 5.106, 10.962], [7.122, 5.103, 13.665], [1.194, 2.421, 5.342], [0.856, 8.887, 6.558], [7.857, 4.439, 10.206], [4.861, 2.137, 6.674], [2.404, 6.354, 6.415], [0.125, 1.775, 7.667], [9.462, 9.46, 10.785], [1.341, 10.381, 6.121], [5.27, 7.155, 8.292], [6.27, 3.005, 6.686], [5.158, 4.375, 8.535], [1.049, 5.074, 11.639], [2.505, 1.678, 10.923], [1.344, 4.332, 14.149], [3.773, 2.955, 5.767], [7.704, 4.504, 8.57], [0.655, 9.755, 12.768], [0.344, 6.739, 13.721], [3.962, 6.274, 6.046], [1.108, 8.76, 8.156], [2.482, 8.107, 10.241], [6.443, 4.4, 7.539], [5.823, 9.786, 6.59], [7.312, 9.922, 6.001], [7.366, 0.374, 10.412], [1.628, 7.661, 5.82], [4.067, 7.327, 13.402], [5.259, 2.559, 13.375], [0.986, 2.712, 8.647], [5.941, 8.342, 9.147], [6.418, 5.698, 6.547], [5.719, 9.681, 8.218], [3.202, 0.159, 10.963], [9.151, 0.976, 12.377], [4.353, 1.982, 8.226], [0.433, 1.247, 6.164], [5.031, 0.62, 6.116], [8.786, 10.09, 6.553], [9.616, 9.865, 12.385], [5.026, 8.661, 10.447], [3.592, 8.71, 12.607], [1.553, 7.498, 9.057], [9.752, 8.802, 6.29], [9.444, 0.815, 5.702], [1.853, 4.984, 5.725], [1.368, 5.631, 13.145], [0.1, 5.196, 10.323], [6.002, 5.22, 12.461], [8.596, 9.202, 13.47], [3.467, 2.943, 10.463], [7.091, 1.813, 11.069], [5.947, 2.477, 10.163], [0.121, 3.906, 9.294], [8.699, 10.322, 8.169], [7.508, 8.343, 9.501], [5.274, 6.653, 12.565], [4.956, 3.993, 12.643], [0.366, 6.622, 9.636], [1.453, 1.621, 9.711], [2.088, 3.343, 7.659], [1.405, 9.293, 19.203], [8.319, 9.775, 9.678], [4.678, 3.036, 9.386], [9.071, 5.326, 10.765], [6.596, 1.893, 12.622], [5.295, 6.881, 6.69], [1.878, 8.993, 15.296], [7.891, 0.51, 24.654], [7.562, 9.26, 22.84], [8.257, 7.452, 17.658], [1.51, 3.196, 15.766], [3.379, 5.503, 19.672], [10.331, 0.515, 24.603], [5.034, 9.267, 22.644], [8.488, 2.473, 14.835], [2.113, 4.03, 19.051], [1.2, 4.01, 23.129], [2.64, 4.009, 24.656], [5.081, 7.515, 24.602], [9.036, 5.761, 24.229], [2.814, 3.928, 17.131], [7.89, 4.01, 24.658], [2.313, 2.26, 22.841], [10.069, 2.304, 20.475], [7.726, 0.387, 19.074], [4.513, 7.662, 14.906], [2.178, 7.276, 19.276], [6.444, 0.509, 20.98], [2.64, 0.509, 24.655], [3.622, 2.592, 19.327], [10.389, 3.531, 16.803], [1.01, 0.536, 21.019], [7.563, 2.262, 22.842], [3.785, 5.76, 24.23], [3.786, 9.259, 24.229], [6.45, 4.012, 23.13], [9.031, 0.514, 20.675], [9.963, 5.583, 20.496], [10.298, 9.388, 20.474], [2.312, 9.26, 22.841], [1.089, 2.172, 19.0], [6.183, 9.476, 18.774], [8.89, 9.111, 19.0], [1.044, 3.977, 20.932], [8.084, 0.716, 16.911], [6.03, 3.924, 20.906], [3.608, 0.077, 17.876], [2.713, 7.447, 17.409], [5.192, 2.129, 20.5], [1.199, 0.511, 23.13], [9.036, 2.261, 24.231], [10.331, 4.016, 24.599], [10.285, 2.268, 22.645], [6.336, 7.66, 21.046], [7.891, 7.51, 24.655], [1.2, 7.511, 23.127], [9.036, 9.26, 24.23], [2.64, 7.509, 24.653], [10.284, 9.27, 22.644], [10.284, 5.769, 22.644], [5.217, 9.331, 20.535], [8.466, 6.381, 19.399], [8.972, 3.939, 20.736], [8.588, 2.747, 16.872], [2.313, 5.759, 22.841], [2.388, 0.619, 19.372], [6.45, 7.511, 23.129], [6.096, 1.722, 18.757], [6.449, 0.51, 23.129], [5.418, 0.098, 15.844], [7.563, 5.76, 22.843], [10.331, 7.516, 24.6], [0.674, 7.474, 20.911], [3.785, 2.26, 24.231], [5.035, 2.266, 22.647], [5.08, 4.015, 24.602], [5.081, 0.512, 24.601], [5.034, 5.769, 22.646], [2.766, 1.636, 15.755], [1.096, 7.225, 15.746], [0.518, 1.682, 14.622], [8.225, 5.87, 16.288], [4.726, 8.665, 16.991], [0.827, 5.677, 18.925], [10.052, 7.859, 16.862], [5.488, 2.995, 14.939], [7.213, 8.639, 16.218], [2.316, 0.228, 13.845], [3.864, 0.396, 20.696], [5.666, 5.914, 19.913], [6.787, 3.703, 17.045], [1.684, 1.924, 12.274], [7.456, 10.309, 15.079], [8.842, 2.142, 18.788], [2.857, 6.255, 13.313], [6.424, 5.245, 15.673], [9.837, 2.639, 13.276], [8.252, 2.951, 10.804], [4.658, 2.02, 16.929], [4.01, 7.999, 19.704], [4.142, 1.442, 13.288], [6.102, 6.77, 17.826]]}, "structure_after_r2SCAN": {"cell_angstrom": [10.5, 10.5, 30.0], "elements": "O Si O Si O O O Si Si Si Si O O O O O O O Si O O O O O O O O Si Si O O O Si Si Si Si O O O O O Si O Si Si O O Si O O O Si Si Si O O Si O O O O O O O O O O Si Si O O Si O O O Hf Hf O O O O Hf Hf O O Hf O O O Hf Hf O Hf O O O O O O Hf Hf Hf O Hf Hf O O O O O O O O O Hf Hf Hf O O O O Hf Hf O O O Hf O O Hf O Hf Hf O Hf O O O O Hf O O O O O Po O O Th O O O O Th O Th O O Po O O Po Po O Th O O O", "tags": "000111001000100001110011001000101100001100001110000111111100111110111110122111221122221221111121112222111211111111122221222222111121212122122222111111111111111111111111", "positions_angstrom": [[5.39, 8.342, 5.976], [2.246, 3.444, 6.06], [2.34, 6.485, 8.044], [3.587, 9.024, 10.964], [6.627, 4.942, 10.931], [7.293, 5.042, 13.58], [1.194, 2.421, 5.342], [0.856, 8.887, 6.558], [7.922, 4.365, 10.179], [4.861, 2.137, 6.674], [2.404, 6.354, 6.415], [0.125, 1.775, 7.667], [9.564, 9.36, 10.687], [1.341, 10.381, 6.121], [5.27, 7.155, 8.292], [6.27, 3.005, 6.686], [5.158, 4.375, 8.535], [1.091, 4.984, 11.603], [2.571, 1.646, 10.909], [1.519, 4.214, 14.081], [3.773, 2.955, 5.767], [7.704, 4.504, 8.57], [0.843, 9.621, 12.624], [0.496, 6.616, 13.727], [3.962, 6.274, 6.046], [1.108, 8.76, 8.156], [2.511, 8.073, 10.23], [6.443, 4.4, 7.539], [5.823, 9.786, 6.59], [7.312, 9.922, 6.001], [7.438, 0.279, 10.432], [1.628, 7.661, 5.82], [4.194, 7.21, 13.297], [5.394, 2.444, 13.306], [0.986, 2.712, 8.647], [5.941, 8.342, 9.147], [6.418, 5.698, 6.547], [5.719, 9.681, 8.218], [3.226, 0.108, 10.932], [9.315, 0.828, 12.387], [4.353, 1.982, 8.226], [0.433, 1.247, 6.164], [5.031, 0.62, 6.116], [8.786, 10.09, 6.553], [9.791, 9.725, 12.287], [5.063, 8.657, 10.454], [3.685, 8.624, 12.575], [1.553, 7.498, 9.057], [9.752, 8.802, 6.29], [9.444, 0.815, 5.702], [1.853, 4.984, 5.725], [1.491, 5.522, 13.092], [0.116, 5.188, 10.32], [6.123, 5.129, 12.447], [8.816, 9.006, 13.374], [3.553, 2.906, 10.496], [7.168, 1.754, 10.98], [6.02, 2.398, 10.07], [0.121, 3.906, 9.294], [8.699, 10.322, 8.169], [7.518, 8.301, 9.466], [5.406, 6.578, 12.451], [5.054, 3.933, 12.709], [0.373, 6.624, 9.659], [1.498, 1.646, 9.714], [2.088, 3.343, 7.659], [1.794, 9.045, 19.038], [8.37, 9.703, 9.651], [4.726, 3.017, 9.382], [9.092, 5.287, 10.781], [6.726, 1.834, 12.536], [5.295, 6.881, 6.69], [2.064, 8.843, 15.222], [8.324, 0.244, 24.465], [7.996, 8.994, 22.652], [8.544, 7.317, 17.551], [1.757, 3.036, 15.667], [3.788, 5.258, 19.509], [10.765, 0.249, 24.414], [5.467, 9.0, 22.456], [8.722, 2.483, 14.707], [2.503, 3.793, 18.907], [1.634, 3.744, 22.94], [3.073, 3.742, 24.467], [5.514, 7.248, 24.414], [9.47, 5.494, 24.04], [3.141, 3.73, 16.969], [8.324, 3.744, 24.469], [2.747, 1.994, 22.653], [10.471, 2.057, 20.289], [8.123, 0.158, 18.915], [4.668, 7.47, 14.804], [2.573, 7.027, 19.132], [6.868, 0.242, 20.782], [3.074, 0.243, 24.467], [4.008, 2.354, 19.169], [10.678, 3.391, 16.738], [1.425, 0.285, 20.843], [7.996, 1.995, 22.653], [4.218, 5.493, 24.042], [4.219, 8.992, 24.04], [6.884, 3.745, 22.942], [9.448, 0.274, 20.513], [10.355, 5.355, 20.306], [10.702, 9.147, 20.306], [2.746, 8.994, 22.652], [1.482, 1.922, 18.811], [6.616, 9.186, 18.581], [9.274, 8.893, 18.856], [1.457, 3.724, 20.754], [8.427, 0.5, 16.699], [6.441, 3.643, 20.72], [3.972, -0.163, 17.712], [3.018, 7.216, 17.256], [5.588, 1.853, 20.312], [1.633, 0.244, 22.941], [9.47, 1.994, 24.042], [10.765, 3.749, 24.411], [10.719, 2.001, 22.456], [6.744, 7.395, 20.861], [8.325, 7.244, 24.466], [1.634, 7.244, 22.939], [9.469, 8.994, 24.041], [3.074, 7.242, 24.465], [10.718, 9.003, 22.455], [10.718, 5.503, 22.455], [5.645, 9.062, 20.352], [8.842, 6.171, 19.238], [9.394, 3.702, 20.536], [8.895, 2.56, 16.726], [2.746, 5.492, 22.652], [2.77, 0.372, 19.217], [6.884, 7.244, 22.941], [6.459, 1.452, 18.561], [6.883, 0.243, 22.94], [5.67, -0.134, 15.639], [7.997, 5.493, 22.654], [10.765, 7.249, 24.411], [1.087, 7.22, 20.735], [4.219, 1.993, 24.042], [5.469, 2.0, 22.458], [5.514, 3.748, 24.413], [5.515, 0.245, 24.413], [5.468, 5.502, 22.457], [2.984, 1.437, 15.67], [1.341, 7.069, 15.668], [0.678, 1.549, 14.58], [8.579, 5.728, 16.153], [5.027, 8.442, 16.857], [1.224, 5.442, 18.752], [10.314, 7.732, 16.73], [5.731, 2.758, 14.868], [7.481, 8.411, 16.016], [2.459, 0.096, 13.801], [4.283, 0.125, 20.502], [6.058, 5.628, 19.768], [7.124, 3.551, 16.961], [1.752, 1.856, 12.27], [7.698, 10.094, 14.929], [9.221, 1.881, 18.622], [2.98, 6.152, 13.173], [6.777, 5.118, 15.636], [10.075, 2.49, 13.167], [8.353, 2.857, 10.705], [4.941, 1.804, 16.762], [4.417, 7.765, 19.498], [4.25, 1.361, 13.139], [6.419, 6.517, 17.645]]}, "run_times": ["melt and quench of 2 cells with the learned potential PET-MAD, 64 runs (168 atoms): 4,283 to 6,099 s each on 4 vCPUs (AMD EPYC).", "r²SCAN relaxation, 128 runs (168 atoms): 510 to 3,477 s each on 16 vCPUs (AMD EPYC, Intel Xeon).", "HSE06 single point, 4 runs (168 atoms): 760 to 1,526 s each on 16 vCPUs (AMD EPYC, Intel Xeon)."]}